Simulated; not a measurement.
{"formula": "NiCu7", "space_group": "Fm-3m", "property": "Bader charges", "method": {"name": "r²SCAN, with Bader's analysis of the density", "program": "our DFT code", "known_error": "In our tests on over 100 crystals, our DFT code's and VASP's mean charges of an element differed by 0.01 e in the median, and by about 0.3 e at most, in perchlorates, where our DFT code's match a calculation with all the electrons."}, "notes": ["A Bader charge is not an oxidation state: in a salt it's usually smaller, and in an alloy it also counts how the atoms share the space.", "Our own script averages the atoms' charges, and gives any maximum of the density on a bond between two like atoms of a non-metal or metalloid to those atoms.", "Electrons between the atoms, as in an electride, count as an atom's unless the density has a maximum there."], "structure": {"cell": {"a": 7.119}, "sites": [["Ni", "4a", 0, 0, 0], ["Cu", "4b", 0.5, 0.5, 0.5], ["Cu", "24d", 0, 0.25, 0.25]], "relaxed_in": "r²SCAN", "starting_structure": "a calculated one from the Alexandria database"}, "values": {"mean_charges_e": {"Ni": -0.1, "Cu": 0.01}, "mean_basin_volumes_Å3": {"Ni": 11.6, "Cu": 11.2}}, "ground_state": {"method": "r²SCAN", "program": "our DFT code", "energy_above_hull_meV_per_atom": 6, "magnetic_order": "none"}, "run_times": {"this_property": ["Our DFT code, r²SCAN single point with Bader charges (8 atoms, 1,024 k-points): 14 s on 4 vCPUs (AMD EPYC)."]}}